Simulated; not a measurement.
{"formula": "La3Au7Si4", "space_group": "C2/m", "property": "Mössbauer parameters", "of": {"nucleus": "197Au"}, "method": {"name": "r²SCAN", "program": "dft", "known_error": "Those of linear gold(I) were 11 to 38% too small, and those of square-planar gold(III) up to 1.9 mm/s off, most of all where the measured one is near zero."}, "notes": ["Spin–orbit coupling is left out, which can move the gradients at and beside Au. In our tests it moved some heavy elements' by next to nothing, and Bi's in Bi₂Se₃ by over half.", "Where the asymmetry is near 1, the signs and Vzz's axis say little.", "The line was fitted to shifts from −1.47 to +2.45 mm/s, so one outside that range may be further off."], "structure": {"cell": {"a": 16.512, "b": 4.399, "c": 9.649, "beta": 126.07}, "sites": [["La", "2a", 0, 0, 0], ["La", "4i", 0.3117, 0, 0.3073], ["Au", "2c", 0, 0, 0.5], ["Au", "4i", 0.1562, 0, 0.4125], ["Au", "4i", 0.3291, 0, 0.9696], ["Au", "4i", 0.489, 0, 0.7089], ["Si", "4i", 0.1244, 0, 0.8417], ["Si", "4i", 0.3341, 0, 0.7117]], "relaxed_in": "r²SCAN", "starting_structure": "a calculated one from the Alexandria database"}, "values": {"sites": {"Au1": {"isomer_shift_mm_per_s": null, "quadrupole_splitting_mm_per_s": -1.47, "Vzz_1e21_V_per_m2": -13.8, "asymmetry": 0.07, "Vzz_axis": "towards a neighbouring Si"}, "Au2": {"isomer_shift_mm_per_s": null, "quadrupole_splitting_mm_per_s": 1.96, "Vzz_1e21_V_per_m2": 17.6, "asymmetry": 0.57, "Vzz_axis": "at 73° to its shortest bond (to Si)"}, "Au3": {"isomer_shift_mm_per_s": null, "quadrupole_splitting_mm_per_s": -1.25, "Vzz_1e21_V_per_m2": -10.9, "asymmetry": 0.75, "Vzz_axis": "at 22° to its shortest bond (to Si)"}, "Au4": {"isomer_shift_mm_per_s": null, "quadrupole_splitting_mm_per_s": 1.24, "Vzz_1e21_V_per_m2": 10.2, "asymmetry": 0.99}}}, "ground_state": {"method": "r²SCAN", "program": "dft", "energy_above_hull_meV_per_atom": 75, "magnetic_order": "none"}, "notes_on_the_results": {"notes": ["The parameters are for atoms at rest. Velocities are for the γ ray of 77.3 keV. The splitting has the sign of eQVzz, for the ground level's tabulated quadrupole moment Q of +547 mb (Stone, IAEA, INDC(NDS)-0833, 2021). A site's number counts its element's sites in the structure's order.", "At Au1 the isomer shift comes out as +2.52 mm/s.", "At Au2 the isomer shift comes out as +3.02 mm/s.", "At Au3 the isomer shift comes out as +3.26 mm/s.", "At Au4 the isomer shift comes out as +1.75 mm/s.", "At Au4 the asymmetry is so near 1 that the quadrupole splitting and Vzz have no sign.", "By Löwdin's projections in the DFT code, Au1's d orbitals hold 9.62 electrons, and dxy + dx²−y² − (dxz + dyz)/2 − dz² is +0.10, with z along the axis of Vzz; Au2's d orbitals hold 9.59 electrons, and dxy + dx²−y² − (dxz + dyz)/2 − dz² is −0.05, with z along the axis of Vzz; Au3's d orbitals hold 9.55 electrons, and dxy + dx²−y² − (dxz + dyz)/2 − dz² is +0.03, with z along the axis of Vzz. These counts move charge from anions to cations, so they compare only between sites with like neighbours, and to about 0.03 electron. A positive imbalance makes Vzz more positive, but uneven p orbitals, which aren't counted, often outweigh it.", "The isomer shift is against a source in Pt, from the density at the nucleus by a straight line that is fitted to the measured shifts of 12 sites. It misses those by nearly a fifth of their range, so the shift isn't given as a value."]}, "run_times": {"this_property": ["r²SCAN single point with electric field gradients (14 atoms, 675 k-points): 88 s on 16 vCPUs (Intel Xeon).", "r²SCAN single point with electric field gradients on a coarser k-mesh as a check (14 atoms, 324 k-points): 98 s on 4 vCPUs (Intel Xeon).", "r²SCAN single point (14 atoms, 324 k-points): 41 s on 16 vCPUs (Intel Xeon).", "Together these used 41 vCPU-minutes."]}}